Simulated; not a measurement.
{"formula": "Ag6HgF8", "space_group": "R-3", "property": "refractive index and optical absorption", "method": {"name": "r²SCAN by independent particles, moved to HSE06's gap, without excitons, local fields, phonons or spin–orbit coupling", "program": "dft", "known_error": "In our tests on 54 crystals with direct gaps over 1.2 eV, it missed the refractive index measured below the gap by 3% on average, while Abbe numbers were about a quarter too high, and absorption near the edge was often only half the measured."}, "notes": ["The onsets share the error of HSE06's gap. In our tests on 80 compounds of Cu or Ag, HSE06 missed the measured gap by 0.35 eV on average, and was usually too narrow.", "The remaining notes are on the crystal's structure and ground state.", "r²SCAN puts Cu's and Ag's filled d levels too high, so such a compound's gap is typically 1 to 2 eV too narrow, and can close."], "caution": "Some of these results are doubtful; see the notes after them.", "values": {"refractive_index_at_long_wavelengths": 1.96, "electronic_permittivity": 3.85, "refractive_index_at_589_nm": 2.12, "refractive_index_at_589_nm_by_polarisation": {"across c": 2.09, "along c": 2.17}, "birefringence_at_long_wavelengths": 0.011, "birefringence_at_589_nm": 0.083, "abbe_number": null, "onset_of_direct_absorption_at_1_per_μm_eV": 1.68, "onset_above_band_gap_eV": 0.08, "onset_of_direct_absorption_at_10_per_μm_eV": 3.39, "direct_absorption_at_589_nm_per_μm": 2.9, "efficiency_of_an_ideal_solar_cell_0.5_μm_thick_by_direct_absorption_percent": 25.0}, "structure": {"cell": {"a": 9.844, "c": 7.867}, "sites": [["Ag", "18f", 0.015, 0.2332, 0.6511], ["Hg", "3a", 0, 0, 0], ["F", "6c", 0, 0, 0.3254], ["F", "18f", 0.0487, 0.2441, 0.1152]], "relaxed_in": "r²SCAN", "starting_structure": "a calculated one from the Alexandria database"}, "ground_state": {"method": "r²SCAN", "program": "dft", "energy_above_hull_meV_per_atom": 52, "magnetic_order": "none"}, "notes_on_the_results": {"notes": ["Every transition is moved up by 1.24 eV, which makes the least direct gap 1.65 eV, as in HSE06. The band gap in HSE06 is 1.60 eV, and without phonons nothing is absorbed between the two.", "The transition across r²SCAN's least direct gap, at Γ, is weak: its Kane energy 2|p|²/m is 0.09 eV, as a mean over polarisations (0.13 across c and 0.00 along c). That is summed over the 2 transitions within about 0.03 eV of the lowest. No transition at that point up to 3.0 eV higher has a mean Kane energy of 1 eV.", "Some polarisation reaches 1 per μm at 1.66 eV, and at 1.96 eV all of them do, a spread of 0.30 eV. By axis, it is first reached at 1.66 eV across c and 1.96 eV along c. In between, the strongest absorption falls back to 1.6 per μm, at 1.93 eV.", "Up to 9 eV, the mean ε₂, smoothed by 0.1 eV, has a peak of 2.1 at 6.6 eV.", "Light of 589 nm lies above the direct gap, so the index there is the real part of a complex one, which we haven't tested and which can change fast with the wavelength. The mean index doesn't rise from 656 nm to 486, where it is 2.08 and 2.08, so it has no Abbe number.", "Sunlight (AM1.5G) offers 25.4 mA/cm² above the band gap of 1.60 eV, of which a film 500 nm thick on a mirror, with no reflection at its front, absorbs 20.9. With only the radiative loss of a perfect absorber with that gap, a film's efficiency would be 25.0%. That is as uncertain as the absorption near the edge.", "The shift exceeds the gap that it corrects, so the strength of the absorption near the edge is uncertain. If p, d or f levels of Hg form a band edge, spin–orbit coupling mixes them, which can brighten a weak or forbidden transition, though not one that parity forbids, and can shrink the spread between polarisations.", "Spin–orbit coupling, which is left out, narrows the least direct gap by 0.11 eV, and may move the onsets by as much."]}, "run_times": {"this_property": ["HSE06 single point with band energies (15 atoms, 80 k-points, bands at 3 k-points): 28 s on 16 vCPUs (AMD EPYC 9R45).", "r²SCAN single point with independent-particle optics (15 atoms, 160 k-points, 142 bands, k·p interpolation between the k-points): 1.8 min on 4 vCPUs (Intel Xeon).", "r²SCAN single point with independent-particle optics (15 atoms, 160 k-points, 1 k-point for the optics, 18 empty bands): 39 s on 4 vCPUs (Intel Xeon).", "Together these used 17 vCPU-minutes."]}}